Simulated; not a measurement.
{"formula": "Ce2CmO6", "space_group": "P-3m1", "property": "electric field gradients and quadrupole couplings", "method": {"name": "r²SCAN", "program": "dft", "known_error": "In our tests on 74 crystals, none a known magnet or with a U, 83 quadrupole couplings lay typically 10% from the measured ones, but small ones can be far off, and in four salts with nearly degenerate d orbitals Fe's Mössbauer splittings were mostly 1.6 to 3 times too large."}, "notes": ["The gradients are for atoms at rest. Vzz is the tensor's principal value of largest size. A coupling is the size of eQVzz/h, for the isotope's tabulated quadrupole moment Q (Stone, IAEA, INDC(NDS)-0833, 2021). A site's number counts its element's sites in the structure's order.", "Spin–orbit coupling is left out, which can move the gradients at and beside Ce and Cm. In our tests it moved some heavy elements' by next to nothing, and Bi's in Bi₂Se₃ by over half.", "The gradients are those of the magnetic state, whose order, uneven filling of the orbitals or slight distortion can give a site a gradient or an asymmetry that the structure's symmetry forbids. Where it makes a site's atoms differ, the largest is given. An NQR line leaves out the hyperfine field of that order, which would split it.", "The remaining notes are on the crystal's structure and ground state.", "Nearly all the compounds of Cm from which the hull is built are copies of like elements' compounds, so a missing competing phase is likelier than usual.", "r²SCAN leaves the 4f electron of trivalent Ce at the Fermi level, which can make an insulator a metal. A partly filled 4f shell has several states in r²SCAN, and a calculation can end in one that is up to 0.1 eV per atom above the lowest.", "Without a U, r²SCAN can turn an insulating oxide or halide with moments into a metal.", "r²SCAN can choose the wrong magnetic order in a metal."], "caution": "The crystal's structure or ground state is in some doubt; see the notes after the results.", "structure": {"cell": {"a": 3.835, "c": 9.417}, "sites": [["Ce", "2d", "1/3", "2/3", 0.3329], ["Cm", "1a", 0, 0, 0], ["O", "2c", 0, 0, 0.2493], ["O", "2d", "1/3", "2/3", 0.0812], ["O", "2d", "1/3", "2/3", 0.5834]], "relaxed_in": "r²SCAN", "starting_structure": "a guess, made by putting other elements into another crystal's structure, with its cell estimated from like compounds, by learned potentials and a fit to DFT's volumes"}, "values": {"sites": {"Ce": {"Vzz_1e21_V_per_m2": null}, "Cm": {"Vzz_1e21_V_per_m2": null}, "O1": {"Vzz_1e21_V_per_m2": 1.05, "asymmetry": 0.0, "Vzz_axis": "along c (towards a neighbouring Cm)", "isotope": "17O", "quadrupole_coupling_size_MHz": 0.647, "highest_NQR_line_MHz": 0.194}, "O2": {"Vzz_1e21_V_per_m2": -2.15, "asymmetry": 0.0, "Vzz_axis": "along c (towards a neighbouring Ce)", "isotope": "17O", "quadrupole_coupling_size_MHz": 1.33, "highest_NQR_line_MHz": 0.399}, "O3": {"Vzz_1e21_V_per_m2": 0.02}}}, "ground_state": {"method": "r²SCAN", "program": "dft", "energy_above_hull_meV_per_atom": 6, "magnetic_order": "ferromagnetic", "kind_of_order_is_decided_in_this_method": false}, "notes_on_the_results": {"notes": ["In 10²¹ V/m², Vzz comes out as +0.69 (asymmetry 0.00) at Ce and +0.76 (asymmetry 0.00) at Cm. That isn't given as a value, since the f shell may be partly filled, and this calculation can't be relied on for which of its orbitals are filled.", "By Löwdin's projections, O1's p orbital along the axis of Vzz holds 1.59 electrons, and the two across it 1.61 each on average; O2's p orbital along the axis of Vzz holds 1.63 electrons, and the two across it 1.59 each on average; O3's p orbital along the axis of Vzz holds 1.60 electrons, and the two across it 1.60 each on average. These counts move charge from anions to cations, so they compare only between sites with like neighbours, and to about 0.03 electron. In our tests an imbalance of under 0.2 electron followed the gradient poorly.", "At O3 the asymmetry comes out as 0.00, with Vzz along c (towards a neighbouring Ce), and 17O's coupling and highest NQR line as 0.0095 and 0.0028 MHz. Only Vzz is given as a value, and it shows only that the gradient is near zero, since in a metal so small a one may be mostly the k-mesh's noise.", "The remaining notes are on the crystal's structure and ground state.", "The magnetic order is undecided, since the lowest states are too close to rank with confidence."]}, "run_times": {"this_property": ["r²SCAN single point with electric field gradients, 2 runs (9 atoms, spin-polarised): 69 s (2,023 k-points) and 86 s (3,087 k-points) on 16 vCPUs (Intel Xeon).", "r²SCAN single point (9 atoms, 1,152 k-points, spin-polarised): 53 s on 16 vCPUs (Intel Xeon).", "Together these used 55 vCPU-minutes."]}}